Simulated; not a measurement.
{"formula": "BiGa2BO6", "space_group": "C2/c", "property": "Seebeck coefficient against doping and temperature", "of": {"carriers": "electrons"}, "method": {"name": "Boltzmann equation at a constant relaxation time, on r²SCAN's bands with spin–orbit coupling", "program": "The DFT code and BoltzTraP2 26.3.1", "known_error": "In our only tests with gaps over 1 eV in r²SCAN, on three oxides and TiCoSb, whose gaps reach 2.2 eV, it fell short of all 14 measured coefficients, typically by a third."}, "notes": ["BoltzTraP2 interpolated the bands from 188 k-points that symmetry leaves distinct, and misses further points near the edges by about 1 meV.", "Each mass is that of one parabolic band with as many electrons and the same conductivity or Seebeck coefficient.", "The values without an axis are for grains of all orientations side by side. In so low a symmetry the axes are the conductivity's principal ones, which are found anew at each doping and temperature.", "While one sign of carrier conducts, the coefficient depends on how the relaxation time changes with energy, and not on its length. The second set of values has scattering in proportion to the density of states, which in doped crystals missed measurements by more, nearly always falling short, and sometimes had the wrong sign.", "The highest power factor is sought among the dopings of 10¹⁷ to 10²¹ per cm³ that give the coefficient the carriers' own sign, and leave the Fermi level within 0.5 eV of the gap.", "Doping only moves the Fermi level in the static crystal's bands, which is crude at 10²¹ per cm³. Phonon drag and polarons are left out, and whether the crystal can be so doped or so heated isn't calculated.", "The remaining notes are on the crystal's structure and ground state.", "With spin–orbit coupling a gap in r²SCAN is usually too narrow, so it needn't be nearer the real one than the gap without."], "structure": {"cell": {"a": 10.525, "b": 8.685, "c": 6.043, "beta": 118.98}, "sites": [["Bi", "4e", 0, 0.1874, 0.25], ["Ga", "8f", 0.2026, 0.4325, 0.1399], ["B", "4e", 0, 0.8187, 0.25], ["O", "8f", 0.0853, 0.2694, 0.9799], ["O", "8f", 0.0987, 0.0841, 0.6978], ["O", "8f", 0.1662, 0.4106, 0.4136]], "relaxed_in": "r²SCAN", "starting_structure": "a calculated one from the Alexandria database"}, "values": {"net_doping_per_cm3": [1e+18, 1e+19, 1e+20, 1e+21], "seebeck_coefficient_microvolt_per_K": {"300 K": [-659, -461, -264, -86], "600 K": [-726, -527, -329, -135], "900 K": [-756, -558, -359, -160]}, "seebeck_coefficient_with_scattering_by_density_of_states_microvolt_per_K": {"300 K": [-631, -434, -239, -62], "600 K": [-695, -497, -299, -104], "900 K": [-729, -530, -332, -135]}, "seebeck_coefficient_by_axis_microvolt_per_K": {"best conducting": {"300 K": [-651, -453, -255, -73], "600 K": [-706, -508, -309, -110], "900 K": [-731, -532, -334, -176]}, "second": {"300 K": [-661, -462, -266, -92], "600 K": [-736, -537, -340, -149], "900 K": [-770, -572, -373, -131]}, "third": {"300 K": [-681, -482, -286, -105], "600 K": [-753, -554, -356, -160], "900 K": [-781, -582, -384, -182]}}, "conductivity_over_relaxation_time_1e18_per_ohm_m_s": {"300 K": [0.011, 0.11, 1.1, 11], "600 K": [0.01, 0.1, 1.0, 9.8], "900 K": [0.0092, 0.092, 0.91, 8.4]}, "conductivity_over_relaxation_time_by_axis_1e18_per_ohm_m_s": {"best conducting": {"300 K": [0.017, 0.17, 1.7, 15], "600 K": [0.014, 0.14, 1.4, 12], "900 K": [0.011, 0.11, 1.1, 9.5]}, "second": {"300 K": [0.011, 0.11, 1.1, 11], "600 K": [0.011, 0.11, 1.1, 10], "900 K": [0.0099, 0.099, 0.99, 9.5]}, "third": {"300 K": [0.0053, 0.053, 0.55, 6.6], "600 K": [0.0062, 0.062, 0.62, 6.6], "900 K": [0.0062, 0.062, 0.62, 6.2]}}, "fermi_level_above_the_conduction_band_bottom_eV": {"300 K": [-0.14, -0.08, -0.01, 0.09], "600 K": [-0.32, -0.2, -0.08, 0.07], "900 K": [-0.53, -0.35, -0.17, 0.04]}, "conductivity_mass_in_electron_masses": {"300 K": [2.6, 2.6, 2.6, 2.6], "600 K": [2.7, 2.7, 2.7, 2.9], "900 K": [3.1, 3.1, 3.1, 3.4]}, "seebeck_mass_in_electron_masses": {"300 K": [3.6, 3.6, 3.5, 3.0], "600 K": [3.0, 3.0, 3.0, 2.6], "900 K": [2.6, 2.5, 2.5, 2.2]}, "highest_power_factor_over_relaxation_time_1e10_W_per_m_K2_s": {"300 K": 10, "600 K": 19, "900 K": 22}, "doping_at_that_power_factor_per_cm3": {"300 K": 4e+20, "600 K": 6e+20, "900 K": 7e+20}, "seebeck_coefficient_at_that_power_factor_microvolt_per_K": {"300 K": -154, "600 K": -173, "900 K": -187}, "gap_of_these_bands_eV": 3.17}, "ground_state": {"method": "r²SCAN", "program": "dft", "energy_above_hull_meV_per_atom": 83, "magnetic_order": "none"}, "notes_on_the_results": {"notes": ["The bands have a gap of 3.17 eV, against a gap of 3.59 eV without spin–orbit coupling.", "Within 0.3 eV of their bottom, the conduction bands have minima at the zone-boundary point k = (1, 0, 0) (one valley). Here k is in the reciprocal axes of the conventional cell. Valleys with a barrier of under 15 meV between them count as one.", "The remaining notes are on the crystal's structure and ground state.", "Without spin–orbit coupling, a wide gap in r²SCAN of an oxide of Bi is typically within about 10% of the measured edge of absorption."]}, "run_times": {"this_property": ["r²SCAN+SOC single point with band energies, 2 runs (20 atoms, 45 k-points): 53 s (bands at 48 k-points) and 57 s (bands at 160 k-points) on 16 vCPUs (Intel Xeon).", "BoltzTraP2, band interpolation and Boltzmann transport (20 atoms, 12 bands, 188 irreducible k-points): 5 s on 4 vCPUs (AMD EPYC).", "BoltzTraP2, band interpolation and search for valleys (20 atoms, 12 bands, 188 irreducible k-points): 2 s on 4 vCPUs (AMD EPYC).", "Together these used 30 vCPU-minutes."]}}